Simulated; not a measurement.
{"formula": "Al2Si4O10(O2)", "space_group": "P-1", "property": "band gap under pressure", "method": {"name": "r²SCAN+rVV10, from cells of slightly less and more volume with the shape and atoms relaxed, at 0 K", "program": "dft", "known_error": "In our tests of r²SCAN on nine mostly stiff crystals without moments, the gap's dE/d ln V was on average 1.0 eV from the measured one and its dE/dP 7 meV per GPa, though a soft crystal's error per GPa can be many times that."}, "notes": ["Its molecules, chains or layers are only weakly bound to one another, so the modulus, and any slope per GPa, is rough.", "The remaining notes are on the crystal's structure and ground state.", "The gap in r²SCAN+rVV10 is typically 20 to 30% too narrow, by our tests."], "caution": "Some of these results are doubtful; see the notes after them.", "structure": {"cell": {"a": 5.214, "b": 5.222, "c": 9.274, "alpha": 85.96, "beta": 79.53, "gamma": 60.08}, "sites": [["Al", "2i", 0.1857, 0.1854, -0.0002], ["Si", "2i", 0.2394, 0.5065, 0.7033], ["Si", "2i", 0.4151, 0.1499, 0.2978], ["O", "2i", 0.0569, 0.9217, 0.072], ["O", "2i", 0.0624, 0.2839, 0.3643], ["O", "2i", 0.1394, 0.4959, 0.8802], ["O", "2i", 0.3937, 0.174, 0.6367], ["O", "2i", 0.4724, 0.6288, 0.6655], ["O", "2i", 0.4591, 0.1028, 0.1205]], "relaxed_in": "r²SCAN+rVV10", "starting_structure": "a calculated one from the Alexandria database"}, "values": {"gap_slope_with_pressure_meV_per_GPa": -9.0, "gap_slope_with_log_volume_eV": 0.39, "least_direct_gap_slope_with_log_volume_eV": 0.41, "hydrostatic_bulk_modulus_GPa": 43.4}, "ground_state": {"method": "r²SCAN+rVV10", "program": "dft", "energy_above_hull_meV_per_atom": 82, "band_gap_eV": 3.86, "magnetic_order": "none"}, "notes_on_the_results": {"notes": ["With 2% less and more volume (steps of 0.02 in ln V), and the shape and atoms relaxed, the pressure changes by +0.98 and −0.75 GPa, which is a bulk modulus of 43.4 GPa. Each 1% of volume changes a by 0.16%, b by 0.13% and c by 0.66%, and the angles too.", "The r²SCAN+rVV10 gap changes by −9 meV when squeezed and by +7 meV when stretched, so dE/d ln V is 0.39 eV and dE/dP is −9.0 meV per GPa.", "The least direct gap changes by −9 meV when squeezed and by +7 meV when stretched, so its dE/d ln V is 0.41 eV and its dE/dP is −9.6 meV per GPa.", "A slope of under 1 eV in the volume is within the method's error, so even its sign is unsure."]}, "run_times": {"this_property": ["r²SCAN+rVV10 relaxation in a fixed cell, 11 runs (18 atoms, 196 k-points): from 14 s (1 step) to 34 s (6 steps) on 16 vCPUs (AMD EPYC), summing to 4.2 min.", "r²SCAN+rVV10 single point with band energies, 3 runs (18 atoms, 60 k-points, bands at 90 k-points): 7 to 9 s each on 16 vCPUs (AMD EPYC), summing to 24 s.", "Together these used 74 vCPU-minutes."]}}